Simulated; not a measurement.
{"step": "SiCl3I* → SiCl2I* + Cl*", "face": "HfSi(210)", "about": "Part of a network of reactions for the thermal atomic layer deposition of HfSi on itself. The slab was cut from the crystal at rev-vdW-DF2's lattice (a = 6.878, b = 3.778, c = 5.234 Å), and is 6.0 Å thick, with its lowest 42% of atoms held and Si outermost. In rev-vdW-DF2 it had the lowest surface energy of 39 endings of 9 low-index faces that aren't polar, each in its smallest cell, at chemical potentials midway between those of the film's equilibria with its two neighbouring solids. In rev-vdW-DF2's tests of this slab with Cl, CO and an adatom, a finer k-mesh than the energies' moved an energy of adsorption by up to 0.004 eV (0.2%), a wider cell (where the site was the same) by 0.009 eV (0.5%), and more held layers by 0.07 eV (4.1%), where the percentages are of those energies' mean size.", "method": "Plane-wave PAW DFT in our DFT code. rev-vdW-DF2 made the structures and vibrations, from starts that learned potentials proposed, and r²SCAN+rVV10, optB88-vdW and RPBE are single points on those structures. optB88-vdW is close kin to rev-vdW-DF2, so their agreement shows little, and RPBE has no dispersion, so it binds large fragments too weakly. A star marks what is adsorbed. Each fragment is alone in its cell on a clean face, where a film that grows is crowded and rough. Energies are electronic, with no zero-point energy unless they say so. The slab is Hf24Si24, with its lowest 20 atoms held, in a cell of 1.07 nm² by 22.5 Å, with a dipole correction. Its k-mesh is 2×2 shifted for structures and 3×3 for energies, which are extrapolated from a Gaussian smearing of 0.2 eV. Each energy had a search for lower electronic states. rev-vdW-DF2's also tested for a magnet, and the other methods have spin only where it found one. Wavenumbers are with the slab held still, so by the reduced mass the stretch of a bond to one of its atoms is too low, by up to about half where that atom is much the lighter. Reactants and products are each at their lowest found, and apart, from runs that aren't among those timed here. For a metal complex that any cycle doses, a whole silane, H2, O2, O3 and N2O, that is only among the forms in which it lands from the gas. Free molecules and solids were relaxed in rev-vdW-DF2 too, in cells and meshes of their own, and each method has one cutoff for them and the slab. Atoms count as bonded within 1.22 times the sum of their covalent radii plus 0.1 Å, and hollows of different stacking aren't told apart.", "search": "The learned potential PET-MAD began 18 scans and 40 guesses with the bonds half made, and refined the lowest, which it also tried at 24 other places. Another learned potential climbed from 32 copies of the lowest tops. DFT tried 2 of the lowest paths, and a lower one may exist. Moves between sites and conformers are taken to be faster than the step. One calculator jumped between all these structures, which is the likely cause of any warning on its trajectory's energy.", "known_errors": ["Against 15 barriers of small molecules on Ru, Rh, Ir and NiAl, derived from measurements (three are those of functionals that match molecular beams, one of them RPBE), the mean absolute error was 0.41 eV (46% of the mean size) in rev-vdW-DF2, 0.50 (55%) in r²SCAN+rVV10, 0.35 (39%) in optB88-vdW and 0.16 (18%) in RPBE. On average rev-vdW-DF2 put the 7 from the gas 0.56 eV (77%) too low, the 5 splittings on the surface 0.29 eV (31%) too low and the 3 recombinations 0.28 eV (22%) too high. In rev-vdW-DF2, 29 differences between them of over 0.2 eV (0.87 on average) were 58% off, and 86% had the right sign. So rev-vdW-DF2 missed our pass mark (0.2 eV and 25%, with differences under 50% off and 85% right in sign). RPBE met it. Trends between faces are barely tested. No measured case had a halogen, a precursor or a large ligand, or was on Mo or a silicide.", "A random 162 steps were searched again on PET-MAD alone, about three times as hard and from another seed. In rev-vdW-DF2 its top was over 0.1 eV lower (about 14% of a typical barrier) in 24, and that much higher in 11. Only 10 of the lower ones were converged saddles that lead to the products, and those were at most 0.5 eV lower.", "As a test of the program alone, VASP made r²SCAN+rVV10 single points on the same structures for 1099 steps of smaller fragments without spin. Its barriers differed from our DFT code's by a mean 0.004 eV (0.6% of their mean size), and by at most 0.03."], "outcome": "In DFT a rough band between a minimum of the reactants and one of the products showed no saddle above both, so the top is the highest minimum on it.", "top_above_the_reactants_eV": {"rev-vdW-DF2": 0.02, "r²SCAN+rVV10": 0.0, "optB88-vdW": 0.01, "RPBE": -0.01, "range": "0.03 eV, of values near zero (0.02 eV without RPBE)"}, "top_above_the_free_molecule_eV": {"rev-vdW-DF2": -2.14, "r²SCAN+rVV10": -2.08, "optB88-vdW": -2.23, "RPBE": -0.79, "range": "1.44 eV, 80% of their mean size (0.15 eV without RPBE)", "signs": "agree"}, "rates": {"about": "By transition-state theory, at kT/h over the highest in free energy of the top and the two sides, with no tunnelling, diffusion or count of equivalent paths. Where two fragments meet, a constant is per site, and is to be multiplied by both coverages. The adsorbate's atoms vibrate harmonically on a rigid slab, with imaginary modes and those under 50 cm⁻¹ raised to that, which understates the entropy of what is loosely bound.", "°C": [200, 300, 400], "forward": {"rev-vdW-DF2_zero_point_change_to_the_top_eV": 0.0, "rev-vdW-DF2_prefactor_over_the_top_at_300_°C_per_s": "1.9e+13", "log10_rate_constant_per_s": {"rev-vdW-DF2": [12.9, 13.1, 13.1], "r²SCAN+rVV10": [13.0, 13.1, 13.1], "optB88-vdW": [13.0, 13.1, 13.1], "RPBE": [13.0, 13.1, 13.1], "range": [0.1, 0.0, 0.0], "range_without_RPBE": [0.1, 0.0, 0.0]}}, "backward": {"rev-vdW-DF2_zero_point_change_to_the_top_eV": 0.01, "rev-vdW-DF2_prefactor_over_the_top_at_300_°C_per_s": "7.6e+12", "log10_rate_constant_per_s": {"rev-vdW-DF2": [1.2, 3.3, 4.8], "r²SCAN+rVV10": [1.1, 3.2, 4.6], "optB88-vdW": [1.0, 3.1, 4.6], "RPBE": [0.4, 2.6, 4.2], "range": [0.8, 0.7, 0.6], "range_without_RPBE": [0.2, 0.2, 0.2]}}, "from_the_gas": {"about": "Of an ideal gas that is trapped at every collision, and then either leaves or takes this step, on 15 sites a nm².", "collisions_per_site_and_s_at_10_Pa": [5000.0, 4500.0, 4200.0], "log10_chance_per_collision": {"rev-vdW-DF2": [0.0, 0.0, 0.0], "r²SCAN+rVV10": [0.0, 0.0, 0.0], "optB88-vdW": [0.0, 0.0, 0.0], "RPBE": [0.0, 0.0, 0.0], "range": [0.0, 0.0, 0.0], "range_without_RPBE": [0.0, 0.0, 0.0]}}}, "in_rev-vdW-DF2": {"apart": {"SiCl3I*": "Si to 1 Si; Cl to 1 Hf (×2); I to 1 Hf", "Cl*": "Cl to 1 Hf", "SiCl2I*": "Cl to 1 Hf; Si to 1 Hf; I to 1 Hf"}, "along_the_path": {"before": {"eV_against_the_top_on_the_structures_mesh": -0.01, "parting_Si2–Cl3_Å": 2.58, "bonded": "Cl to 1 Hf (×2); Si to 1 Si; I to 1 Hf"}, "top": {"eV_against_the_top_on_the_structures_mesh": 0.0, "parting_Si2–Cl3_Å": 3.09, "bonded": "Cl to 1 Hf (×2); Si to 1 Si; I to 1 Hf"}, "after": {"eV_against_the_top_on_the_structures_mesh": 0.0, "parting_Si2–Cl3_Å": 3.09, "bonded": "Cl to 1 Hf (×2); Si to 1 Si; I to 1 Hf"}}, "at_the_top": {"bonds_to_the_slab_Å": {"Cl1–Hf(s)": [2.85], "Si2–Si(s)": [2.41], "Cl3–Hf(s)": [2.39], "I5–Hf(s)": [2.93]}, "own_bonds_Å": {"Cl1–Si2": 2.17, "Si2–Cl4": 2.09, "Si2–I5": 2.6}, "bader_charge_e": -1.04, "bader_charges_e": {"Cl1": -0.74, "Si2": 1.45, "Cl3": -0.63, "Cl4": -0.7, "I5": -0.41}, "work_function_eV": {"clean": 4.4, "with_it": 4.85}, "d_band_centre_of_the_bonded_atoms_when_clean_eV": 1.4, "largest_move_of_a_slab_atom_Å": 0.24, "wavenumbers_cm-1": "21 31 52 57 67 99 112 127 135 137 172 263 298 402 497", "structure_Å": "Cl1 0.00 0.00 2.06; Si2 -0.13 2.14 2.35; Cl3 -3.18 1.70 2.17; Cl4 -0.75 2.54 4.30; I5 2.41 2.68 2.55; Hf(s) 0.13 0.12 -0.78; Si(s) -0.51 2.69 0.03; Hf(s) -2.98 1.52 -0.20; Hf(s) 2.32 2.69 -0.38"}}, "notes": ["Another path has a saddle in rev-vdW-DF2, at +0.14 eV from this top."], "doubts": ["Some of these results are doubtful; see the notes after them."], "notes_on_the_results": {"doubts": ["On PET-MAD the molecule broke as it landed in 17 of 112 tries, so it probably also has a faster way to split than this one."]}, "run_times": ["a search for a fragment's poses with the learned potential PET-MAD (53 atoms): 448 s on 16 vCPUs (AMD EPYC).", "a search for a step's saddles with the learned potential PET-MAD (53 atoms): 956 s on 16 vCPUs (Intel Xeon).", "rev-vdW-DF2 search for a saddle and its ends in our DFT code, with the learned potential PET-MAD choosing the steps (53 atoms): 1,150 s on 16 vCPUs (AMD EPYC).", "rev-vdW-DF2 relaxation of a slab in our DFT code (48 atoms): 69 s on 16 vCPUs (Intel Xeon).", "rev-vdW-DF2 single point on a slab in our DFT code, with a search for lower electronic states, 3 runs (48 to 53 atoms): 25 to 253 s each on 16 vCPUs (AMD EPYC, Intel Xeon).", "r²SCAN+rVV10 single point on a slab in our DFT code, with a search for lower electronic states, 2 runs (48 to 53 atoms): 90 to 356 s each on 16 vCPUs (AMD EPYC, Intel Xeon).", "optB88-vdW single point on a slab in our DFT code, with a search for lower electronic states, 2 runs (48 to 53 atoms): 50 to 55 s each on 16 vCPUs (AMD EPYC, Intel Xeon).", "RPBE single point on a slab in our DFT code, with a search for lower electronic states, 2 runs (48 to 53 atoms): 24 to 34 s each on 16 vCPUs (AMD EPYC).", "searches for saddles and their ends with a learned potential, and not DFT (53 atoms): 25 s on one shared H100.", "rev-vdW-DF2 force constants of an adsorbate by finite differences in our DFT code (53 atoms): 584 s on 16 vCPUs (Intel Xeon)."]}